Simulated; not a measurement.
{"formula": "Ag2GaAlS4", "space_group": "I-4", "property": "point defect", "of": {"defect": "Ag on Ga's site"}, "method": {"name": "HSE06 supercell at one k-point, with the atoms held where r²SCAN left them after a search in PBEsol, and corrected for its size", "program": "VASP 6.6.1, with our DFT code for the band gap and the permittivities, and pydefect 0.10.1 for the correction", "known_error": "This sort of defect wasn't checked systematically, but donors' levels deeper than 0.1 eV were 0.3 eV from measured ones on average, and anion vacancies' 0.5 eV."}, "notes": ["Charges from +2 to −4 were calculated, in a supercell of 48 atoms whose images lie 10.5 Å apart. There, at one mean-value k-point, away from Γ, VASP relaxed 22 defect structures with PBEsol, and then, with r²SCAN, the best at each charge that the defect held. A relaxation stops, often at its first step in the second functional, once it is predicted to gain under 4 meV more in the first or 8 meV in the second, and that gain is counted. One that runs out of steps may have up to 50 meV left. The size correction (after Kumagai and Oba) uses a static permittivity of 8.2 to 8.3 by axis.", "VASP then ran HSE06 on six of the defect's structures and on the perfect cell, with the atoms held. Those are the states that were stable in r²SCAN or might become so, and the hybrid hasn't tested any other charge. The valence-band top is the perfect cell's highest level, moved by r²SCAN's step from its k-point to the true top, and the gap of 2.7 eV is HSE06's by our DFT code.", "Where Ag has a partly filled d or f shell, its levels are less sure, since its structures and spins are r²SCAN's, and a hybrid too can misplace such a shell.", "Each charge's spin was chosen in PBEsol, at a k-point that splits degenerate levels, so a higher one may be the true one. Only the nearest neighbours are listed, so longer bonds may be left out.", "The remaining notes are on the crystal's structure and ground state.", "r²SCAN puts Cu's and Ag's filled d levels too high, so such a compound's gap is typically 0.6 to 1.1 eV too narrow, and can close."], "caution": "Some of these results are doubtful; see the notes after them.", "structure": {"cell": {"a": 5.745, "c": 10.36}, "sites": [["Ag", "2a", 0, 0, 0], ["Ag", "2c", 0, 0.5, 0.25], ["Ga", "2b", 0, 0, 0.5], ["Al", "2d", 0, 0.5, 0.75], ["S", "8g", 0.2078, 0.2514, 0.6262]], "relaxed_in": "r²SCAN", "starting_structure": "a calculated one from the Open Quantum Materials Database"}, "values": {"host_band_gap_eV": 2.71, "stable_charges": [1, 0, -1, -2], "transition_levels": [{"charges": "+1/0", "above_valence_band_eV": 0.12, "below_conduction_band_eV": 2.59}, {"charges": "0/-1", "above_valence_band_eV": 0.75, "below_conduction_band_eV": 1.96}, {"charges": "-1/-2", "above_valence_band_eV": 1.38, "below_conduction_band_eV": 1.33}]}, "ground_state": {"method": "r²SCAN", "program": "our DFT code", "energy_above_hull_meV_per_atom": 1, "magnetic_order": "none"}, "notes_on_the_results": {"notes": ["As the Fermi level rises through the gap, the defect's charge goes from +1 to 0, then −1, then −2. (+1/0) lies 0.12 eV above the valence-band top and 2.59 eV below the conduction-band bottom. (0/−1) lies 0.75 eV above the valence-band top and 1.96 eV below the conduction-band bottom. (−1/−2) lies 1.38 eV above the valence-band top and 1.33 eV below the conduction-band bottom.", "Counting from the valence-band top, the study from r²SCAN's energies, in the same gap, has (+1/0) at 0.48 eV; (0/−1) at 1.02 eV; (−1/−2) at 1.62 eV. Not all of that study's levels are settled.", "At a charge of −2, it has 4 S at 2.50 Å, where Ga had 4 S at 2.28 Å. At a charge of −1, with one unpaired electron and 59% of the atoms' spin on three S and one Ag, it has 4 S at 2.45 to 2.48 Å, where Ga had 4 S at 2.28 Å. At a charge of 0, with two unpaired electrons and 57% of the atoms' spin on one Ag and four S, it has 4 S at 2.45 to 2.49 Å, where Ga had 4 S at 2.28 Å. At a charge of +1, with one unpaired electron and 62% of the atoms' spin on four S and two Ag, it has 4 S at 2.43 to 2.50 Å, where Ga had 4 S at 2.28 Å.", "HSE06 often makes so wide a gap too narrow, by a few tenths of an eV or, in the widest, by over 2 eV, so levels may lie further from one edge or both than is given, and one just inside the true gap may be missed."]}, "run_times": {"this_property": ["Our DFT code, r²SCAN single point (8 atoms, 4×4×4 k-mesh): 5 s on 4 vCPUs (Intel Xeon 6975P-C).", "Our DFT code, HSE06 single point with band energies (8 atoms, 4×4×4 k-mesh, bands at 2 k-points): 46 s on 16 vCPUs (AMD EPYC).", "Our DFT code, r²SCAN single point with band energies (8 atoms, 5×5×5 k-mesh, bands at 4 k-points): 10 s on 4 vCPUs (AMD EPYC).", "Our DFT code, r²SCAN DFPT Γ-point phonons, permittivity and Born charges with their ground state (8 atoms, 5×5×5 k-mesh, further k-points of its own for the field's response): 37 s on 16 vCPUs (AMD EPYC).", "pydefect, finite-size charge corrections, 32 runs: 2 to 4 s each on 4 vCPUs, summing to 76 s.", "Its runs, timed or not, include those on the perfect crystal, and the semilocal search for the defect's structures."]}}